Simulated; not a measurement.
{"material": "amorphous Co₇₄P₂₁Ga₅", "nominal_atomic_percent": {"Co": 74.0, "Ga": 5.0, "P": 21.0}, "how_its_cells_were_made": "The learned potential PET-OMat-S 1.0 cooled 4 melts of about 100 atoms (starting temperature 1600 K) at 17 to 54 K/ps, with its pressure corrected to DFT's, to 45% of their starting temperature, and then to 300 K in a few ps. VASP, in r²SCAN at one k-point, with collinear spin from a ferromagnetic start, then relaxed each glass's atoms and volume at 0 K. So fast a quench leaves more disorder than a real glass has, and the composition may really crystallise or unmix.", "cell": "Number 3 of 4. One cell's values scatter about the glass's.", "atoms_in_the_cell": {"Co": 74, "Ga": 5, "P": 21}, "structure": {"method": "A learned potential's quench, relaxed in r²SCAN by VASP.", "cubic_cell_side_angstrom": 10.336, "positions_angstrom": {"Co": [[1.24, 4.89, 0.75], [4.7, 9.96, 4.85], [0.84, 2.32, 0.93], [5.61, 4.17, 4.35], [7.59, 4.92, 9.1], [0.02, 0.82, 9.19], [3.13, 6.5, 6.68], [3.04, 3.51, 0.23], [9.25, 0.23, 7.05], [7.2, 6.0, 3.69], [8.67, 2.49, 8.75], [5.4, 1.97, 5.8], [1.62, 5.11, 4.75], [4.91, 8.11, 1.31], [1.94, 10.17, 1.24], [0.1, 2.27, 7.13], [0.29, 6.07, 9.26], [7.93, 2.88, 6.37], [1.58, 7.63, 4.94], [5.51, 6.24, 5.81], [7.41, 0.03, 5.25], [10.08, 9.18, 0.53], [3.74, 9.46, 9.8], [4.96, 5.21, 8.24], [6.14, 2.9, 8.31], [2.96, 4.71, 2.32], [1.57, 0.36, 7.36], [8.42, 7.39, 9.87], [7.05, 3.79, 2.16], [4.78, 8.49, 7.1], [1.15, 6.63, 2.76], [10.33, 8.53, 8.35], [2.43, 1.29, 9.55], [9.56, 4.41, 7.68], [3.38, 1.54, 3.9], [7.95, 5.48, 6.15], [5.34, 4.17, 0.11], [9.98, 9.25, 4.42], [7.38, 2.08, 4.09], [8.77, 8.07, 6.33], [9.43, 5.03, 2.78], [9.17, 2.53, 2.7], [7.0, 0.79, 9.48], [2.04, 10.07, 4.94], [9.95, 3.96, 5.26], [5.36, 7.72, 3.79], [6.04, 8.66, 9.4], [1.83, 2.5, 5.46], [3.58, 5.94, 0.07], [6.33, 9.73, 2.96], [8.62, 0.09, 2.95], [3.74, 4.25, 6.23], [2.21, 7.5, 8.66], [7.65, 9.35, 0.94], [0.98, 1.0, 3.14], [6.03, 6.45, 10.17], [3.65, 6.14, 4.21], [0.86, 3.32, 9.14], [9.19, 7.78, 2.3], [4.65, 0.61, 7.97], [4.72, 1.7, 10.3], [5.32, 5.58, 2.13], [6.74, 6.96, 7.81], [4.2, 0.13, 2.09], [3.01, 8.64, 3.06], [7.72, 5.75, 1.22], [4.68, 2.98, 2.26], [0.64, 6.4, 6.85], [7.79, 8.3, 4.1], [2.43, 5.06, 8.5], [6.8, 1.42, 1.67], [9.27, 3.93, 0.42], [7.1, 9.45, 7.57], [1.83, 7.72, 0.7]], "Ga": [[3.73, 2.94, 8.32], [9.69, 6.6, 4.59], [0.95, 3.54, 3.04], [9.74, 1.36, 4.94], [9.08, 1.15, 0.79]], "P": [[5.51, 1.35, 3.59], [7.14, 2.94, 0.02], [3.36, 1.03, 6.17], [4.39, 7.32, 8.83], [1.57, 9.54, 9.51], [8.57, 9.57, 9.2], [8.04, 4.1, 4.27], [0.8, 8.96, 2.63], [6.88, 7.57, 2.07], [3.33, 6.77, 2.06], [1.37, 4.19, 6.81], [8.94, 6.55, 7.9], [0.59, 8.95, 6.34], [3.62, 8.15, 5.26], [2.85, 1.78, 1.62], [3.42, 3.69, 4.14], [6.1, 4.27, 6.59], [9.91, 6.27, 0.95], [6.55, 8.22, 5.84], [6.86, 1.16, 7.23], [5.64, 10.14, 0.57]]}}, "density": {"method": "The volume that VASP's r²SCAN gave after the learned potential's quench.", "known_error": "Against 31 measured amorphous metals it was 3% high on average, and its root-mean-square error in a change was 9%.", "g_per_cm3": 8.06}}